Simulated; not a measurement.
{"formula": "NbVIr2Sn2", "space_group": "Pm", "property": "spin–orbit splittings at the band edges", "method": {"name": "r²SCAN with spin–orbit coupling", "program": "dft", "known_error": "In our tests on 11 semiconductors with no atom heavier than tellurium, r²SCAN's split-off energies were typically 5% under the measured ones (in Carrier and Wei, arXiv:cond-mat/0403409), while its gaps are usually too narrow, and its spin splittings have had only one test against measurement (Sakano et al., arXiv:1205.3005)."}, "notes": ["The bands, and so the gap, were made self-consistent with spin–orbit coupling, with no atom moved.", "Coordinates of k are in the reciprocal axes of the conventional cell.", "The remaining notes are on the crystal's structure and ground state.", "In an intermetallic compound, boride, carbide or silicide of a transition metal, the gap in r²SCAN can be too wide as well as too narrow."], "structure": {"cell": {"a": 8.664, "b": 4.338, "c": 12.999, "beta": 109.47}, "sites": [["Nb", "1a", 0, 0, 0], ["Nb", "1a", 0.2509, 0, 0.4986], ["Nb", "1a", 0.5014, 0, 0.0001], ["Nb", "1b", 0.1245, 0.5, 0.7486], ["V", "1a", 0.7482, 0, 0.4967], ["V", "1b", 0.3765, 0.5, 0.25], ["V", "1b", 0.6246, 0.5, 0.7466], ["V", "1b", 0.8749, 0.5, 0.2498], ["Ir", "1a", 0.1868, 0, 0.8744], ["Ir", "1a", 0.44, 0, 0.3722], ["Ir", "1a", 0.6878, 0, 0.8715], ["Ir", "1a", 0.9345, 0, 0.3736], ["Ir", "1b", 0.0632, 0.5, 0.1283], ["Ir", "1b", 0.3166, 0.5, 0.624], ["Ir", "1b", 0.566, 0.5, 0.1274], ["Ir", "1b", 0.8081, 0.5, 0.6209], ["Sn", "1a", 0.1257, 0, 0.2512], ["Sn", "1a", 0.378, 0, 0.749], ["Sn", "1a", 0.6265, 0, 0.2502], ["Sn", "1a", 0.8701, 0, 0.7446], ["Sn", "1b", 0.2519, 0.5, 0.0032], ["Sn", "1b", 0.5015, 0.5, 0.4958], ["Sn", "1b", 0.7504, 0.5, 0.9986], ["Sn", "1b", 0.9965, 0.5, 0.4973]], "relaxed_in": "r²SCAN", "starting_structure": "a calculated one from the Open Quantum Materials Database"}, "values": {"r²SCAN_gap_without_the_coupling_eV": 0.56, "r²SCAN_gap_with_the_coupling_eV": 0.53, "valence_top_at": "zone-boundary point k = (0, 0.5, 0)", "conduction_bottom_at": "zone-boundary point k = (0, 0.5, 0.5)", "valence_spin_splitting_meV": 0, "valence_spin_splitting_coefficient_α_eV_Å": "under 0.05", "conduction_spin_splitting_meV": 0, "conduction_spin_splitting_coefficient_α_eV_Å": "under 0.05"}, "ground_state": {"method": "r²SCAN", "program": "dft", "energy_above_hull_meV_per_atom": 30, "magnetic_order": "none"}, "notes_on_the_results": {"notes": ["Without the coupling, neither edge is a threefold level that lies clear of the other bands, so no split-off energy is given.", "Spins at the valence edge: the band's two branches lie within 1 meV of each other. Near the zone-boundary point k = (0, 0.5, 0) they have no splitting that is linear in k, or one with a coefficient under 0.05 eV Å. The fit gives about 0.018, which is too small to be resolved here.", "Spins at the conduction edge: the band's two branches lie within 1 meV of each other. Near the zone-boundary point k = (0, 0.5, 0.5) they have no splitting that is linear in k, or one with a coefficient under 0.05 eV Å. The fit gives about 0.006, which is too small to be resolved here."]}, "run_times": {"this_property": ["r²SCAN+SOC single point with band energies (24 atoms, 36 k-points, with a search for the band edges over many further k-points): 8.4 min on 16 vCPUs (Intel Xeon)."]}}